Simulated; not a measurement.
{"formula": "Ca2Cu2Zn15", "space_group": "R-3m", "property": "orbital make-up of the electronic states", "method": {"name": "r²SCAN, with Löwdin's projections of the states", "program": "our DFT code", "known_error": "In our tests on 61 crystals, our DFT code and VASP agreed within 0.05 eV on a centre and 1 point on a share nine times in ten, but another choice of orbitals often changes a share by 10 to 60% of itself, and typically moves a centre by 0.1 eV, or by 0.3 for an early metal's d and 0.7 for a metal's p."}, "notes": ["Our DFT code projects the states on free atoms' orbitals, made orthogonal by Löwdin's method, and our own script averages over energy, so counts and shares are approximate.", "A shell's centre is the mean energy of the middle 80% of its filled states, over all its element's atoms, and its marks are the means around their 10% and 90% points. Its count includes its share of the bonds, so a formally empty shell has one too.", "In our tests against measurement (in arXiv:1505.05245 and arXiv:2007.11150), r²SCAN put the d states of Zn and Cd 1.6 to 3.2 eV too high.", "Energies are from the Fermi level, and states are counted down to −12 eV, or −17 for Zn 3d. A shell may have gaps between its marks, so its centre is a mean and needn't be a level. Weight in a distant band can pull a mark far out, and the centre too.", "Densities of states are of both spins, and are converged to about 5%, except beside narrow peaks and in dips. Those at the Fermi level are averaged over about 0.1 eV, so beside a steep edge they take in its tail.", "The empty d shell of Ca is projected on for the shares, and not for the counts.", "The d shell of Ca is wide enough to take in part of the neighbours' states, so its weight at the Fermi level can be too high."], "caution": "Some of these results are doubtful; see the notes after them.", "structure": {"cell": {"a": 8.891, "c": 12.903}, "sites": [["Ca", "6c", 0, 0, 0.3384], ["Cu", "6c", 0, 0, 0.0996], ["Zn", "9d", 0.5, 0, 0.5], ["Zn", "18f", 0.2896, 0, 0], ["Zn", "18h", 0.1655, 0.8345, 0.4873]], "relaxed_in": "r²SCAN", "starting_structure": "a calculated one from the Alexandria database"}, "values": {"filled_shells": {"Cu 3d": {"electrons_per_atom": 9.8, "centre_eV": -3.03, "lower_mark_eV": -3.8, "upper_mark_eV": -2.3}, "Zn 3d": {"electrons_per_atom": 10.0, "centre_eV": -7.75, "lower_mark_eV": -8.5, "upper_mark_eV": -7.2}}, "states_at_the_fermi_level_per_eV_per_atom": 0.3, "mean_states_per_eV_per_atom_in_ranges_from_the_fermi_level": {"−1.5 to 0 eV": 0.32, "−0.3 to 0 eV": 0.33, "0 to 0.3 eV": 0.31, "0 to 1.5 eV": 0.23}, "shares_at_the_fermi_level_percent": {"Ca 3d": 23, "Cu 3d": 3, "Zn 3d": 2, "the rest": 72}, "states_at_the_fermi_level_per_eV_per_atom_of_its_element": {"Ca 3d": 0.65, "Cu 3d": 0.081, "Zn 3d": 0.008}}, "ground_state": {"method": "r²SCAN", "program": "our DFT code", "energy_above_hull_meV_per_atom": 35, "magnetic_order": "none"}, "notes_on_the_results": {"notes": ["Within 1.5 eV of the Fermi level the density of states, per eV and atom and averaged over about 0.1 eV, is highest (0.37) at −1.15 eV. Within 1.5 eV of the Fermi level it is lowest (0.16) at +1.45 eV.", "The rest of the states lies in shells that aren't named, such as most elements' outer s, or in no orbital, as between the atoms. At the Fermi level it is so large that the named shells are a poor description. Most metals' empty p shells aren't projected on, so their neighbours' counts and shares take in part of that weight."]}, "run_times": {"this_property": ["Our DFT code, r²SCAN single point with density of states, 2 runs (19 atoms, 6×6×6 k-mesh, 10×10×10 k-mesh for the density of states): 36 s each on 16 vCPUs (AMD EPYC).", "Of these, the runs added for the analysis of the shells (methods run: r²SCAN) used 9.6 vCPU-minutes.", "Of these, the runs added for the analysis of the Fermi level (methods run: r²SCAN) used 9.6 vCPU-minutes.", "A calculation may also rest on runs that weren't added for it."]}}